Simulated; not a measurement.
{"formula": "ErYO2Br2", "space_group": "P4mm", "property": "effective masses", "method": {"name": "r²SCAN+rVV10 without spin–orbit coupling or phonons, as the bare bands' conductivity masses, averaged over each edge's carriers at 300 K", "program": "Our DFT code and BoltzTraP2 26.3.1", "known_error": "We have no test with 4f electrons in the core, and in our tests against HSE06 with spin–orbit coupling, r²SCAN's mean masses were 8% off for the electrons of 12 semiconductors and 13% off for the holes of nine, which were mostly too light."}, "notes": ["A carrier's mass is the harmonic mean over directions.", "The distance to the next band is the least at one k-point, among the states within 0.1 eV of the edge.", "Real 4f levels, which are left out, can lie within the gap, and then take the place of a band edge.", "The remaining notes are on the crystal's structure and ground state.", "Er is calculated as trivalent, with its 4f electrons held in the core, so their moment and levels are left out. Its PAW file is pslibrary's, regenerated with an added f projector that was set by agreement with VASP.", "The gap in r²SCAN+rVV10 is usually too narrow, but the 4f levels that are left out, above all Pr's and Tb's, can really lie inside a wide gap, and make the real one narrower still."], "structure": {"cell": {"a": 3.803, "c": 8.241}, "sites": [["Er", "1a", 0, 0, 0], ["Y", "1b", 0.5, 0.5, 0.2718], ["O", "2c", 0.5, 0, 0.1333], ["Br", "1a", 0, 0, 0.4693], ["Br", "1b", 0.5, 0.5, 0.8024]], "relaxed_in": "r²SCAN+rVV10", "starting_structure": "a calculated one from the Open Quantum Materials Database"}, "values": {"electron_mass_mₑ": 0.58, "electron_masses_by_direction_mₑ": {"in the ab plane": 0.46, "along c": 1.1}, "electron_density_of_states_mass_mₑ": 0.61, "effective_density_of_conduction_states_at_300_K_per_cm3": 1.2e+19, "conduction_bottom_at": "Γ", "distance_to_the_next_conduction_band_eV": 0.36, "hole_mass_mₑ": 1.6, "hole_masses_by_direction_mₑ": {"in the ab plane": 2.2, "along c": 1.1}, "hole_density_of_states_mass_mₑ": 1.8, "effective_density_of_valence_states_at_300_K_per_cm3": 5.8e+19, "valence_top_at": "Γ", "distance_to_the_next_valence_band_eV": 0.05}, "ground_state": {"method": "r²SCAN+rVV10", "program": "our DFT code", "energy_above_hull_meV_per_atom": 1, "magnetic_order_without_4f_moments": "none"}, "run_times": {"this_property": ["Our DFT code, r²SCAN+rVV10 single point with band energies, 4 runs (6 atoms, 72 k-points): from 7 s (bands at 23 k-points) to 28 s (bands at 182 k-points) on 4 vCPUs (Intel Xeon), summing to 65 s.", "Our DFT code, r²SCAN+rVV10 single point with band energies, 2 runs (6 atoms, 72 k-points, bands at 320 k-points): 10 s each on 16 vCPUs (Intel Xeon).", "BoltzTraP2, band interpolation and Boltzmann transport (6 atoms, 5 bands, 387 irreducible k-points): 25 s on 4 vCPUs (AMD EPYC).", "Together these used 11 vCPU-minutes."]}}